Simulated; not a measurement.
{"material": "amorphous Ge₂₈Sn₆Se₆₆", "family": "infrared chalcogenide glasses", "design": {"base": "Se", "second": "Sn", "second_percent": 6, "third": "Ge", "third_percent": 28, "fourth": null, "fourth_percent": 0}, "nominal_atomic_percent": {"Ge": 28.0, "Se": 66.0, "Sn": 6.0}, "method": "One cell of this glass, which learned potentials quenched from the melt and DFT then relaxed. One cell's values scatter about the glass's. The melts were cooled under a load, which was chosen to bring six trial glasses near their measured densities. So fast a quench leaves more disorder than a real glass has, and the composition may really crystallise or unmix. VASP then calculated the cells in r²SCAN+rVV10 at one k-point, without spin. A cell counts as relaxed if no force is over 0.15 eV/Å. A learned potential proposes how the ions follow a strain or a field, and directions in which it slides are pinned. That can leave one cell's modulus a fifth too high. The moduli are Voigt's averages, an upper bound. Neighbours are counted within 0.4 Å of the sum of their covalent radii but not across four-membered rings, and their means are over the atoms. The mean bond length averages each kind of bond's median. The formation energy is from the elements' crystals and molecules, whose runs had their own cutoff and k-meshes, with no correction. The electrons' responses are plain r²SCAN's. The spectrum is of independent electrons on a finer mesh, with the empty bands raised by HSE06's shift. Tauc's line is fitted where α is 100,000 to 400,000 per cm. The index is at 1550 nm, from that spectrum alone. The index leaves out the defects' absorption, below the Tauc gap or under 0.25 eV in r²SCAN. A nearly gapless cell's index can be a fifth from the others'.", "check_against_measurements": {"summary": "Against measurements on chalcogenide films and glasses, this method's mean error, and its root-mean-square error in a change, were: density 3% low and 4% (32 cases, and 1 with no value); Young's modulus 14% low and 20% (32 cases); index 7% high and 11% (18 cases); dielectric constant κ 4% high and 24% (8 cases, and 2 with no value); Tauc gap 22% low and 29% (27 cases). Over amorphous materials of all sorts, they were 1% high and 2% for 50 bond lengths, and 1% high and 13% for 53 coordination numbers. Between like materials the Tauc gap did no better than predicting no change. There were too few cases to judge dielectric constant κ. No formation energy or thermal conductivity was compared.", "properties": {"density": {"bar": "met", "least_change_taken_as_resolved": "10%"}, "Young's modulus": {"bar": "missed, with an error in a change of 20%, against a bar of 13% and 44% for predicting no change", "least_change_taken_as_resolved": "22%"}, "refractive index": {"bar": "missed, with an error in a change of 11%, against a bar of 3.5% and 22% for predicting no change", "least_change_taken_as_resolved": "13%"}, "mean bond length": {"bar": "missed, with an error in a change of 2.7% among films, against a bar of 2% and 22% for predicting no change", "least_change_taken_as_resolved": "4%"}, "mean coordination number": {"bar": "missed, with an error in a change of 13% (15% among films), against a bar of 10% and 69% for predicting no change", "least_change_taken_as_resolved": "17%"}}, "failed": {"Tauc gap, between like materials": "an error in a change of 29%, against a bar of 9% and 24% for predicting no change"}}, "atoms_in_the_cell": {"Ge": 28, "Se": 66, "Sn": 6}, "density_g_per_cm3": 4.235, "youngs_modulus_gpa": 14.507, "mean_coordination": 2.64, "mean_bond_length_angstrom": 2.426, "formation_energy_ev_per_atom": -0.211, "bulk_modulus_gpa": 13.991, "shear_modulus_gpa": 5.465, "failures": [], "structure_from_the_learned_potential": {"cubic_cell_side_angstrom": 14.575, "positions_angstrom": {"Ge": [[2.345, 14.181, 8.307], [5.576, 4.42, 12.021], [12.601, 2.17, 11.929], [14.097, 14.37, 10.692], [12.524, 12.974, 1.123], [0.273, 8.906, 6.803], [6.41, 8.232, 6.227], [4.858, 10.115, 3.659], [0.572, 11.865, 6.108], [9.699, 5.872, 0.634], [4.549, 12.827, 1.998], [1.316, 3.74, 4.525], [7.427, 10.052, 12.215], [3.203, 6.196, 11.487], [12.753, 6.922, 14.226], [11.588, 12.71, 5.708], [10.62, 0.76, 2.968], [3.309, 2.184, 6.068], [4.927, 11.518, 13.201], [10.179, 0.499, 13.896], [3.989, 2.036, 2.571], [7.813, 2.375, 11.647], [14.311, 5.418, 11.489], [7.442, 7.539, 2.855], [10.4, 10.415, 7.468], [1.887, 11.651, 11.236], [8.082, 5.081, 6.977], [10.383, 3.543, 5.572]], "Se": [[1.212, 1.466, 5.229], [11.849, 13.452, 13.482], [3.786, 4.977, 13.464], [7.271, 8.544, 8.403], [5.254, 6.045, 10.326], [0.014, 5.437, 13.85], [13.197, 9.178, 13.943], [11.241, 12.588, 8.058], [12.812, 0.502, 2.256], [10.936, 10.523, 5.146], [12.73, 7.697, 6.653], [8.955, 0.244, 1.35], [7.723, 4.287, 13.051], [0.024, 11.996, 1.205], [3.927, 1.369, 8.177], [1.724, 4.62, 10.426], [5.71, 2.636, 1.016], [5.856, 13.259, 0.002], [0.845, 9.945, 4.742], [11.956, 6.413, 1.862], [8.152, 8.802, 4.71], [13.803, 7.369, 10.376], [9.932, 5.87, 5.66], [11.761, 0.405, 10.535], [5.538, 2.226, 11.085], [11.922, 2.563, 6.986], [4.434, 9.513, 5.91], [11.002, 11.52, 2.144], [5.975, 9.565, 14.084], [2.817, 4.509, 6.182], [11.479, 8.542, 8.48], [7.637, 5.175, 3.053], [5.183, 8.078, 2.451], [0.086, 0.305, 8.452], [8.833, 8.198, 1.067], [11.123, 2.673, 13.75], [9.292, 11.285, 12.999], [5.77, 4.91, 1.543], [8.463, 0.181, 12.255], [3.126, 10.927, 2.235], [5.939, 5.889, 6.365], [12.59, 4.078, 10.591], [2.276, 3.709, 2.337], [8.266, 8.079, 11.412], [8.609, 5.264, 9.33], [9.866, 14.259, 4.968], [9.388, 3.113, 9.93], [10.524, 3.158, 3.198], [2.535, 8.311, 12.27], [6.164, 12.136, 3.632], [2.246, 9.536, 10.231], [5.932, 11.527, 11.057], [3.146, 13.485, 10.425], [2.912, 14.53, 2.139], [2.589, 11.637, 13.5], [0.196, 1.335, 12.387], [8.151, 10.713, 8.21], [14.128, 12.104, 11.384], [1.898, 7.395, 7.414], [5.146, 1.849, 4.625], [8.169, 2.778, 6.228], [10.865, 6.405, 12.913], [13.966, 5.031, 4.46], [14.495, 10.847, 8.134], [13.708, 13.42, 5.016], [2.706, 12.887, 6.347]], "Sn": [[10.83, 9.001, 11.854], [14.526, 5.731, 8.2], [13.216, 9.818, 2.063], [13.182, 3.935, 2.128], [8.152, 11.149, 0.897], [9.881, 1.087, 7.915]]}}, "structure_relaxed_by_dft": {"cubic_cell_side_angstrom": 14.613, "positions_angstrom": {"Ge": [[2.352, 14.275, 8.34], [5.617, 4.457, 12.052], [12.618, 2.229, 11.935], [14.125, 14.448, 10.692], [12.477, 12.883, 1.2], [0.311, 8.833, 6.642], [6.454, 8.329, 6.249], [4.887, 10.163, 3.621], [0.592, 11.888, 6.134], [9.713, 5.976, 0.494], [4.591, 12.891, 1.959], [1.32, 3.618, 4.435], [7.389, 10.151, 12.315], [3.224, 6.25, 11.483], [12.869, 6.871, 14.242], [11.624, 12.672, 5.847], [10.61, 0.687, 3.023], [3.355, 2.174, 6.036], [4.854, 11.563, 13.243], [10.231, 0.485, 13.949], [4.065, 2.048, 2.534], [7.865, 2.371, 11.667], [14.37, 5.451, 11.405], [7.519, 7.606, 2.867], [10.414, 10.511, 7.876], [1.825, 11.68, 11.22], [8.127, 5.113, 7.038], [10.4, 3.487, 5.596]], "Se": [[1.296, 1.348, 5.194], [11.892, 13.458, 13.578], [3.831, 5.053, 13.487], [7.242, 8.758, 8.433], [5.29, 6.046, 10.322], [14.591, 5.257, 13.78], [13.612, 9.056, 14.241], [11.306, 12.775, 8.207], [12.791, 0.411, 2.296], [11.14, 10.407, 5.56], [13.019, 7.595, 6.285], [8.972, 0.199, 1.355], [7.771, 4.262, 13.093], [14.555, 11.909, 1.279], [3.986, 1.38, 8.158], [1.784, 4.721, 10.375], [5.794, 2.682, 0.973], [5.797, 13.362, 14.549], [1.038, 10.054, 4.697], [11.958, 6.282, 1.799], [8.235, 8.84, 4.747], [13.738, 7.445, 10.425], [10.04, 5.831, 5.755], [11.782, 0.432, 10.576], [5.583, 2.251, 11.108], [11.944, 2.395, 6.931], [4.433, 9.527, 5.863], [10.944, 11.461, 2.242], [5.925, 9.65, 14.176], [2.771, 4.476, 6.111], [11.315, 8.801, 9.088], [7.691, 5.235, 3.082], [5.238, 8.075, 2.504], [0.104, 0.402, 8.467], [8.965, 8.336, 1.136], [11.098, 2.692, 13.751], [9.179, 11.508, 13.061], [5.857, 4.948, 1.498], [8.506, 0.172, 12.306], [3.168, 10.989, 2.179], [6.002, 5.971, 6.426], [12.664, 4.063, 10.503], [2.321, 3.643, 2.257], [8.284, 8.216, 11.469], [8.621, 5.258, 9.406], [9.844, 14.138, 4.972], [9.426, 3.105, 9.929], [10.465, 3.092, 3.212], [2.579, 8.387, 12.238], [6.177, 12.192, 3.632], [2.055, 9.548, 10.182], [5.825, 11.524, 11.092], [3.053, 13.592, 10.5], [2.963, 14.585, 2.171], [2.499, 11.677, 13.505], [0.16, 1.354, 12.424], [8.058, 10.941, 8.156], [14.113, 12.168, 11.325], [1.903, 7.407, 7.548], [5.226, 1.912, 4.587], [8.172, 2.802, 6.299], [10.945, 6.465, 12.915], [14.002, 4.873, 4.284], [14.509, 10.774, 8.07], [13.705, 13.419, 5.065], [2.711, 12.956, 6.408]], "Sn": [[10.836, 9.159, 11.828], [14.299, 5.924, 8.025], [13.226, 9.703, 2.24], [13.123, 3.781, 2.007], [8.252, 11.229, 0.959], [9.855, 0.988, 7.897]]}}, "run_times": ["melt and quench on a learned NEP in LAMMPS, and an anneal on PET-MAD-S 1.6, 6 runs (100 atoms): 1,309 to 1,763 s each on 4 vCPUs (AMD EPYC).", "r²SCAN+rVV10 relaxation in VASP, 6 runs (100 atoms): 742 to 2,562 s each on 16 vCPUs (AMD EPYC, Intel Xeon).", "r²SCAN response to a field in VASP, 4 runs (100 atoms): 1,327 to 2,559 s each on 16 vCPUs (AMD EPYC).", "r²SCAN+rVV10 force constants in VASP, 4 runs (100 atoms): 474 to 680 s each on 16 vCPUs (AMD EPYC).", "r²SCAN+rVV10 elastic constants in VASP, 5 runs (100 atoms): 827 to 1,641 s each on 16 vCPUs (AMD EPYC, Intel Xeon).", "HSE06 levels in VASP, 4 runs (100 atoms): 163 to 297 s each on 16 vCPUs (AMD EPYC).", "r²SCAN optical spectrum in VASP, 4 runs (100 atoms): 445 to 762 s each on 16 vCPUs (AMD EPYC).", "r²SCAN+rVV10 elastic constants in VASP, with no result: 1,107 s on 16 vCPUs (AMD EPYC)."]}